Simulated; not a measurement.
{"formula": "PdAsS", "space_group": "P2_13", "property": "electric field gradients and quadrupole couplings", "method": {"name": "r²SCAN", "program": "dft", "known_error": "In our tests on 74 crystals, 83 quadrupole couplings of various elements lay typically 10% from the measured ones, and within 25% four times in five, though small ones can be far off."}, "notes": ["The gradients are for atoms at rest. Vzz is the tensor's principal value of largest size. A coupling is the size of eQVzz/h, for the isotope's tabulated quadrupole moment Q (Stone, IAEA, INDC(NDS)-0833, 2021)."], "caution": "Some of these results are doubtful; see the notes after them.", "structure": {"cell": {"a": 5.992}, "sites": [["Pd", "4a", 0.2491, 0.2491, 0.2491], ["As", "4a", 0.6381, 0.6381, 0.6381], ["S", "4a", 0.8563, 0.8563, 0.8563]], "relaxed_in": "r²SCAN", "starting_structure": "a measured one from the Crystallography Open Database"}, "values": {"sites": {"Pd": {"Vzz_1e21_V_per_m2": null}, "As": {"Vzz_1e21_V_per_m2": 14.1, "asymmetry": 0.0, "Vzz_axis": "along ⟨111⟩ (towards a neighbouring S)", "isotope": "75As", "quadrupole_coupling_size_MHz": 106, "highest_NQR_line_MHz": 52.9}, "S": {"Vzz_1e21_V_per_m2": 7.21, "asymmetry": 0.0, "isotope": "33S", "quadrupole_coupling_size_MHz": 12.1, "highest_NQR_line_MHz": 6.05}}}, "ground_state": {"method": "r²SCAN", "program": "dft", "energy_above_hull_meV_per_atom": 0, "magnetic_order": "none"}, "notes_on_the_results": {"notes": ["In 10²¹ V/m², Vzz comes out as −1.56 (asymmetry 0.00) at Pd. That isn't given as a value, since it's what is left of large parts that cancel, on which our codes have disagreed.", "By Löwdin's projections, As's p orbital along the axis of Vzz holds 0.85 electrons, and the two across it 1.15 each on average. These counts move charge from anions to cations, so they compare only between sites with like neighbours, and to about 0.03 electron. They can explain a change of tens of percent in a gradient, but no smaller one.", "At S, a coarser mesh of k-points may change the gradient by up to a quarter, or by 0.04 × 10²¹ V/m² where it is small."]}, "run_times": {"this_property": ["r²SCAN single point with electric field gradients, 2 runs (12 atoms): 17 s (432 k-points) and 45 s (864 k-points) on 4 vCPUs (Intel Xeon).", "r²SCAN single point (12 atoms, 432 k-points): 27 s on 4 vCPUs (Intel Xeon).", "Together these used 5.9 vCPU-minutes."]}}